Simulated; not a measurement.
{"film": "MoSi2", "face": "tetragonal MoSi₂(112)", "precursor": "Mo((CH3)3CN)2(N(CH3)2)2", "co_reactants": ["Si3H8"], "about": "A calculated cycle of thermal atomic layer deposition (ALD), in growth on one face of the film itself, so it says nothing of nucleation on another material. Its values are calculated, and use a measurement only where they say so. The precursor and the process may never have been tried, and volatility wasn't calculated. * marks an adsorbed species, (g) a gas and (s) a solid. Formulas show which atoms are joined, and no multiple bonds.", "caveat": "In rev-vdW-DF2's tests of this slab with Cl, CO and an adatom, a finer k-mesh than the energies' moved an energy of adsorption by up to 0.02 eV (1.8%), a wider cell (where the site was the same) by 0.03 eV (2.3%), and more held layers by 0.09 eV (7.4%), where the percentages are of those energies' mean size. Its outer atoms shift off their symmetric places, in patterns that lie within 0.02 eV a cell of one another. The film is taken to be this form of the crystal, though it may grow in another, or be amorphous.", "series": ["Thermal ALD on tetragonal MoSi₂(112) with Si3H8, in which the metal's precursor changes", "Thermal ALD on tetragonal MoSi₂(112) from Mo((CH3)3CN)2(N(CH3)2)2, in which the co-reactant changes", "Thermal ALD from Mo((CH3)3CN)2(N(CH3)2)2 and Si3H8, in which the film or its face changes"], "conditions": "Mo((CH3)3CN)2(N(CH3)2)2 at 10 Pa for 2 s, then Si3H8 at 100 Pa for 10 s, each followed by 5 s in vacuum.", "method": {"slab": "The slab was cut from the crystal at rev-vdW-DF2's lattice (a = 3.215, c = 7.867 Å), and is 8.3 Å thick, with its lowest 57% of atoms held and Si outermost. In rev-vdW-DF2 it had the lowest surface energy of 19 endings of 9 low-index faces that aren't polar, each in its smallest cell, at chemical potentials midway between those of the film's equilibria with its two neighbouring solids.", "dft": "Plane-wave PAW DFT in our DFT code. Each adsorbed fragment and each step was calculated alone on a slab about 11 to 14 Å wide. Learned potentials proposed poses and paths, and rev-vdW-DF2 gave the structures and the adsorbates' harmonic vibrations. r²SCAN+rVV10, optB88-vdW and RPBE are single points on those. optB88-vdW is close kin to rev-vdW-DF2, so their agreement shows little. RPBE has no dispersion, and can leave a molecule unbound on those structures, which acts as a false barrier to its landing, so its kinetics means little for bulky precursors.", "network": "The steps were listed by rule: the loss of each ligand, the scissions of small fragments, chosen transfers of H and of ligands, and the ways to volatile products. A step outside that list may be faster. A metal complex or silane that any of our cycles doses is taken only in the pose in which it lands, even where a step makes it on the face. Some have a form that is lower by 0.2 to about 2 eV, so such a step can be far too slow. A larger ligand breaks down only by the one or two routes that a rough search with the learned potential PET-MAD found easiest, and takes H in one order. That choice matters: for one Ru precursor, adding other cycles' carbon fragments cut the growth 7 to 600 times, and the precursor's own deposition thousands of times.", "rates": "Harmonic transition-state theory, on the adsorbates' own modes less a saddle's lowest, with those under 50 cm⁻¹ raised to that, and ideal gases with their full entropy. There's no tunnelling, and equivalent paths count once. Diffusion and a molecule's landing in its adsorbed state are assumed to have no barrier. An atom joins or leaves a solid, with no barrier, as a bare adatom. On a flat face a lone one usually lies well above the solid, so the last ligand may leave more easily at a real step or island. A metal atom can also do so with one of the face's O, as at a kink, and in a further run with one halogen. Either can give etching, which may or may not be real. Where DFT's layers of a compound film's own elements, or of Al or Zn, gather into islands, atoms also pass straight between those and the solids, which can speed etching as well as growth, though a step's values are a lone adatom's. Other atoms first have to leave theirs.", "simulation": "Our own mean-field rate equations, with 15 sites a nm² and nothing fitted to measurements, ran from the clean face for up to 100 cycles. Residues can go on building up for thousands, so even a growth that isn't marked as still changing may later fall, or stop. By-products never return, one with a metal, Si or B but no C or H leaves no faster than its vapour pressure in that functional allows (where it isn't also a reactant, and the calculated solids and 100 Pa of O2 can make it up; RPBE's is often many powers of ten above the others', and can give false etching), and the face keeps its structure. In a cycle, residues stay on top and block the face, and a solid that their chemical potentials favour is only noted. The precursor was also run by itself, on the steps that all its cycles on this face share, and once more with its metal's carbides, nitrides, oxides and phosphides free to grow and one atomic layer of the film within reach. Any carbon of its own can also become graphite, with no barrier, in a third such run, and in no other. In those three its own O, and its N except on a nitride, are crowded as its other fragments are. No other solid has a surface of its own, so the model can miss the growth of an oxide that ends a real window. The cycles ended sooner only where they repeated exactly, or were very slow to integrate. Any others are marked as still changing if their deposit varied by over 5% plus 0.005 atoms a nm² in the last 30, unless they swing. A swing's mean can depend on the time steps. The metal and each calculated compound of the film's two elements can grow, with no barrier to nucleation or to mixing, though a bare metal atom reaches a compound only through its pure solid, and one atomic layer of the earlier film can react in each cycle, or in the whole of a reactant's run by itself. Many windows rest on that depth. Si or B that nothing takes up stays adsorbed, so its dose limits itself by assumption. Bare foreign adatoms that are under 1e-20 a site name no solid, unless the face also holds islands of them, or bare carbon chains.", "crowding": "A fragment's binding weakens as in DFT's layers of it, or of one with the same two or more atoms other than H, and steeply beyond the densest, which a small cell can make too sharp for a large ligand. Any other, and NH3, is raised by the layer's spreading pressure times its van der Waals footprint, and if it's volatile by at most its binding. Any attraction in DFT's layers is left out, unless single atoms gather into islands. A gas with a calculated vapour pressure counts as volatile above 1e-4 Pa, a sharp switch that can itself start or stop the growth. Only this cycle's own layers lend their curves, so another cycle on this face may crowd the same fragment differently. A molecule that may lie on top of the layer takes almost no room, so one that evaporates slowly can pile up past a layer. A metal complex's saddle is raised as its reactants are, and any other by the mean of its two sides. There are no hydrogen bonds between unlike species, so NH3 and H2O are hindered too much. In 5678 of our rev-vdW-DF2 calculations of a fragment or a saddle in a layer of another, made after this rule was chosen, the mean rise was 0.52 eV, and 0.80 eV by this rule, whose mean error was 0.50 eV (77% of the rises' mean size). 40% of those layers were of O, CO, Cl or F, and 75% on pure metals. A full layer can jam, since a step's products need their whole size in it, which can give a false lack of growth. Growth can be very sensitive to those sizes: making one residue 7% smaller cut one cycle's a hundredfold, and giving fragments that differ only in H their own sizes, in place of one, moved some onsets by over 200 K, in several functionals alike. The model also assumes that H crowds only H, that bare metal atoms crowd only each other, that a co-reactant's own O, N, halogen, Si, B, Al or Zn species crowd only each other (but for O beside a halide or oxide precursor), and that all the rest crowd each other. In DFT's layers those groups do crowd each other. The assumption stands in for a real layer's defects and for reactions on top of it, so the groups' amounts can add up to more than a real face holds. One further run has a single group. Where a layer was calculated in two cells, and its lone fragment binds more strongly in the wider one than in the narrower, that gain is left out, as is any smaller repulsion."}, "checks_against_measurements": ["This model missed our pass mark against published processes (70% of each outcome right, and temperatures within 50 K, better than guessing their median and 75% in order). So did an earlier version, whose cases guided its changes. It ran at its own doses, on flat faces, and is fitted to no case, but wasn't built blind to any. Growth counted, self-limited or not, at any temperature that the paper tried, unless one foreign solid stayed favoured. The figures are rev-vdW-DF2's. Its new cases are too few for a pass. Of 6 processes that grew the metal, it grew it in 3, but all of those are just old cases with one more dose. In 6 that grew an oxide or a nitride, it grew no metal, but nothing else either. For 7 precursors, its temperatures of decomposition were a mean 219 K from the published ones (42% of the absolute temperature; +162 K with its sign), or 120 K (23%; +40 K) if their carbon can become graphite, against 85 K for guessing their median. Many of the published ones are only upper bounds, and one is disputed. On the old cases, which are no test of the changes, it grew the metal in 19 of the 24 that did (RPBE in 4, and rev-vdW-DF2 in 2 if every adsorbate crowds every other), and wrongly in 3 of the 11 that didn't. It was off by 78 K (16%; +58 K) in 18 lowest reported temperatures of growth, against 47 K for guessing, and by 267 K (50%; +255 K) in 8 of decomposition, or 126 K (24%; +37 K) with graphite, against 86 K. Temperatures outside 50 to 650 °C count as those ends, and without graphite 9 of the 15 precursors didn't decompose below 650 °C. Most of the processes that grew the metal burn the ligands of Ru, Rh or Ir, and none confirms the model's growth from a chloride, or of a silicide or an aluminide.", "Against the tabulated enthalpies of 26 whole reactions of 12 precursors (halides, carbonyls and RuO₄), for each molecule of precursor, the mean absolute error was 1.57 eV (47% of the mean size) in rev-vdW-DF2, 1.59 (47%) in r²SCAN+rVV10, 1.94 (57%) in optB88-vdW and 1.76 (52%) in RPBE. Every one was too far uphill in every method, so the methods' spread doesn't show this error. VASP repeated three of them in all but RPBE, and was a further 0.05 to 0.36 eV uphill (2% to 13% of the error). In rev-vdW-DF2, 93 differences between them of over 0.3 eV (5.1 on average) were 15% off, and 95% had the right sign. So rev-vdW-DF2 missed our pass mark (0.5 eV and 15%). For 3 that burn two precursors' ligands, the mean absolute error was 5.53 eV (8.9% of the mean size) in rev-vdW-DF2, 4.46 (7.1%) in r²SCAN+rVV10, 5.67 (9.1%) in optB88-vdW and 4.88 (7.8%) in RPBE. So rev-vdW-DF2 missed our pass mark (the same).", "Against 15 barriers of small molecules on Ru, Rh, Ir and NiAl, derived from measurements (three are those of functionals that match molecular beams, one of them RPBE), the mean absolute error was 0.41 eV (46% of the mean size) in rev-vdW-DF2, 0.50 (55%) in r²SCAN+rVV10, 0.35 (39%) in optB88-vdW and 0.16 (18%) in RPBE. On average rev-vdW-DF2 put the 7 from the gas 0.56 eV (77%) too low, the 5 splittings on the surface 0.29 eV (31%) too low and the 3 recombinations 0.28 eV (22%) too high. In rev-vdW-DF2, 29 differences between them of over 0.2 eV (0.87 on average) were 58% off, and 86% had the right sign. So rev-vdW-DF2 missed our pass mark (0.2 eV and 25%, with differences under 50% off and 85% right in sign). RPBE met it. Trends between faces are barely tested. No measured case had a halogen, a precursor or a large ligand, or was on Mo or a silicide.", "Against 9 binding energies of H, O and small molecules on Ru, Rh and Ir, derived from measurements, the mean absolute error was 0.33 eV (29% of the mean size) in rev-vdW-DF2, 0.49 (43%) in r²SCAN+rVV10, 0.33 (29%) in optB88-vdW and 0.29 (25%) in RPBE. In rev-vdW-DF2, all of them were too strong. RPBE's error is mostly that of NH₃ and two alkanes, which it binds too weakly or not at all. In rev-vdW-DF2, 7 differences between them of over 0.2 eV (0.61 on average) were 25% off, and 100% had the right sign. So rev-vdW-DF2 missed our pass mark (0.2 eV and 25%, with differences under 50% off and 85% right in sign). Trends between faces are barely tested. No measured case had a halogen, a precursor or a large ligand, or was on Mo or a compound."], "this_network": {"fragments": 88, "steps": {"with a saddle": 125, "with no saddle on their lowest proposed path": 5, "with an estimated top": 2}, "layers": 17}, "how_steps_are_given": "Each functional's list is the reaction energy and the barrier (electronic, in eV), and log10 of the rate constant per second at 200, 300 and 400 °C. All are for the bare face, and count from reactants that lie apart, so crowding changes them. A rate is the constant times each reactant's coverage, and a landing's is for one site at its dose's pressure. The bonds and the prefactor are rev-vdW-DF2's, and the prefactor goes with the electronic barrier at 300 °C. The lists of fastest steps rank only scissions, chosen transfers and desorption, and not additions or most other reverse steps, which may be faster.", "cycle": {"simulation": "rev-vdW-DF2's at 400 °C", "outcome": "no growth of MoSi2, with solid Si3N4 favoured", "route": "A closed route for one unit of film, which doesn't run at any useful rate. It's pieced together from the commonest steps in any of that simulation's cycles, with a preference for taking up a co-reactant and for ordinary by-products.", "net": {"reaction": "Mo((CH3)3CN)2(N(CH3)2)2(g) + 2/3 Si3H8(g) → MoSi2(s) + (CH3)3CNH2(g) + CH3C(CH2)CH3(g) + 2 CH3NCH2(g) + 19/6 H2(g) + 1/2 N2(g)", "electronic energy, and free energy at 200, 300 and 400 °C with each gas at 1 bar, in eV": {"rev-vdW-DF2": [0.51, -3.68, -4.46, -5.23], "r²SCAN+rVV10": [0.64, -3.55, -4.33, -5.1], "optB88-vdW": [1.11, -3.08, -3.86, -4.64], "RPBE": [-0.07, -4.27, -5.04, -5.82]}, "agreement": "The functionals agree on the sign at 300 °C, where they differ by up to 1.18 eV, or 27% of its mean size.", "by_other_methods": {"about": "Enthalpy at 298 K, partly from measurement. The gases and the solid's free atoms are in each method, in Gaussians, with rev-vdW-DF2's vibrations. The atoms condense by their elements' measured enthalpies of sublimation (CRC Handbook, 2000), and a compound forms from its elements in rev-vdW-DF2. It has no spin–orbit coupling, whose lowering of a heavy atom would put deposition further downhill. No rate or simulation uses it. Against the tabulated enthalpies of 12 reductions of gaseous halides and oxides by H₂, the mean absolute error was 0.46 eV (20% of the mean size) in ωB97M-V, 0.55 (23%) in ωB97M(2) and 0.35 (15%) in CCSD(T). So ωB97M-V missed our pass mark (0.5 eV and 15%). On the 26 reactions by which the slabs' methods were checked, the mean absolute error was 0.72 eV (21% of the mean size) in ωB97M-V, 0.85 (25%) in ωB97M(2) and 0.32 (9.4%) in CCSD(T). On the 3 that burn ligands, the mean absolute error was 1.68 eV (2.7% of the mean size) in ωB97M-V, 1.68 (2.7%) in ωB97M(2) and 0.32 (2.1%) in CCSD(T) (on the 1 that gave a value). No scored case had Rh or Ir.", "enthalpy_at_25_°C_eV": {"ωB97M-V": -1.49, "ωB97M(2)": -0.59}}}, "doses": [{"dose": "Mo((CH3)3CN)2(N(CH3)2)2", "sum": "Mo((CH3)3CN)2(N(CH3)2)2(g) + 2 Si* → MoSi2(s) + (CH3)3CNH2(g) + CH3C(CH2)CH3(g) + 2 CH3NCH2(g) + 1/2 H2(g) + N*", "steps": [{"step": "Mo((CH3)3CN)2(N(CH3)2)2(g) → Mo((CH3)3CN)2(N(CH3)2)2*", "rev-vdW-DF2": [-3.08, 0.0, 3.7, 3.6, 3.6], "r²SCAN+rVV10": [-3.47, 0.0, 3.7, 3.6, 3.6], "optB88-vdW": [-3.25, 0.0, 3.7, 3.6, 3.6], "RPBE": [-0.06, 0.0, -7.0, -6.8, -6.7]}, {"step": "Mo((CH3)3CN)2(N(CH3)2)2* → Mo((CH3)3CN)2(N(CH3)2)* + N(CH3)2*", "rev-vdW-DF2": [-1.5, 0.3, 9.8, 10.4, 10.8], "r²SCAN+rVV10": [-1.59, 0.36, 9.3, 9.9, 10.4], "optB88-vdW": [-1.4, 0.3, 9.8, 10.4, 10.8], "RPBE": [-1.81, 0.23, 10.6, 11.0, 11.3], "bonds_at_the_saddle": "Mo–N 3.82 Å", "log10_prefactor": 13.0}, {"step": "Mo((CH3)3CN)2(N(CH3)2)* → Mo((CH3)3CN)2* + N(CH3)2*", "rev-vdW-DF2": [-0.67, 0.38, 9.8, 10.5, 10.9], "r²SCAN+rVV10": [-0.84, 0.49, 8.6, 9.5, 10.1], "optB88-vdW": [-0.62, 0.37, 9.9, 10.6, 11.0], "RPBE": [-0.71, 0.24, 11.3, 11.7, 12.0], "bonds_at_the_saddle": "Mo–N 2.98 Å", "log10_prefactor": 13.8}, {"step": "Mo((CH3)3CN)2* → Mo((CH3)3CN)* + (CH3)3CN*", "rev-vdW-DF2": [-0.15, 1.24, -0.8, 1.5, 3.1], "r²SCAN+rVV10": [-0.09, 1.34, -1.8, 0.6, 2.4], "optB88-vdW": [-0.14, 1.24, -0.7, 1.5, 3.1], "RPBE": [-0.35, 1.39, -2.4, 0.2, 2.0], "bonds_at_the_saddle": "Mo–N 2.51 Å", "log10_prefactor": 12.4}, {"step": "Mo((CH3)3CN)* → Mo(CH3C(CH2)(CH3)N)* + H*", "rev-vdW-DF2": [-0.11, 1.04, 2.8, 4.5, 5.7], "r²SCAN+rVV10": [-0.06, 1.13, 1.9, 3.7, 5.0], "optB88-vdW": [-0.12, 1.11, 2.1, 3.9, 5.2], "RPBE": [-0.08, 1.16, 1.5, 3.5, 4.8], "bonds_at_the_saddle": "C–H 1.78 Å", "log10_prefactor": 13.7}, {"step": "Mo(CH3C(CH2)(CH3)N)* → Mo* + CH3C(CH2)(CH3)N*", "note": "Its lowest proposed path only rose, with no saddle, so the barrier is a lower bound for that path.", "rev-vdW-DF2": [-0.03, 0.88, 2.9, 4.5, 5.7], "r²SCAN+rVV10": [-0.14, 0.69, 5.0, 6.2, 7.1], "optB88-vdW": [-0.04, 0.87, 3.0, 4.6, 5.8], "RPBE": [0.33, 1.3, -1.6, 0.8, 2.5], "log10_prefactor": 12.3}, {"step": "CH3C(CH2)(CH3)N* → CH3C(CH2)CH3* + N*", "rev-vdW-DF2": [0.18, 0.8, 5.9, 7.4, 8.4], "r²SCAN+rVV10": [0.17, 0.87, 5.2, 6.8, 7.9], "optB88-vdW": [0.14, 0.74, 6.6, 7.9, 8.8], "RPBE": [0.06, 0.57, 8.4, 9.4, 10.1], "bonds_at_the_saddle": "C–N 2.62 Å", "log10_prefactor": 14.4}, {"step": "CH3C(CH2)CH3* → CH3C(CH2)CH3(g)", "rev-vdW-DF2": [1.19, 1.19, 6.0, 8.1, 9.5], "r²SCAN+rVV10": [1.34, 1.34, 4.4, 6.7, 8.4], "optB88-vdW": [1.19, 1.19, 5.9, 8.0, 9.4], "RPBE": [0.23, 0.23, 13.0, 13.1, 13.1], "log10_prefactor": 18.5}, {"step": "N(CH3)2* → CH3NCH2* + H*", "times": "2", "rev-vdW-DF2": [0.32, 1.15, 1.5, 3.4, 4.7], "r²SCAN+rVV10": [0.26, 1.2, 0.9, 2.9, 4.3], "optB88-vdW": [0.31, 1.17, 1.2, 3.1, 4.5], "RPBE": [0.48, 1.32, -0.3, 1.9, 3.4], "bonds_at_the_saddle": "C–H 1.75 Å", "log10_prefactor": 13.5}, {"step": "(CH3)3CN* + H* → (CH3)3CNH*", "rev-vdW-DF2": [0.22, 1.66, -3.6, -0.7, 1.4], "r²SCAN+rVV10": [0.21, 1.71, -4.2, -1.1, 1.1], "optB88-vdW": [0.23, 1.73, -4.3, -1.2, 1.0], "RPBE": [-0.26, 1.62, -3.2, -0.3, 1.8], "bonds_at_the_saddle": "N–H 1.59 Å", "log10_prefactor": 14.0}, {"step": "(CH3)3CNH* + H* → (CH3)3CNH2*", "rev-vdW-DF2": [0.36, 1.37, -1.2, 1.2, 3.0], "r²SCAN+rVV10": [0.4, 1.5, -2.6, 0.1, 2.0], "optB88-vdW": [0.45, 1.45, -2.1, 0.5, 2.3], "RPBE": [0.4, 1.48, -2.4, 0.3, 2.1], "bonds_at_the_saddle": "N–H 1.54 Å", "log10_prefactor": 13.3}, {"step": "(CH3)3CNH2* → (CH3)3CNH2(g)", "rev-vdW-DF2": [1.37, 1.37, 3.7, 6.0, 7.6], "r²SCAN+rVV10": [1.51, 1.51, 2.2, 4.7, 6.5], "optB88-vdW": [1.41, 1.41, 3.3, 5.6, 7.3], "RPBE": [0.55, 0.55, 12.4, 13.1, 13.1], "log10_prefactor": 18.0}, {"step": "CH3NCH2* → CH3NCH2(g)", "times": "2", "rev-vdW-DF2": [1.63, 1.63, 1.2, 4.1, 6.1], "r²SCAN+rVV10": [1.82, 1.82, -0.8, 2.5, 4.7], "optB88-vdW": [1.66, 1.66, 1.0, 3.9, 5.9], "RPBE": [0.84, 0.84, 9.7, 11.1, 12.0], "log10_prefactor": 18.5}, {"step": "2 H* → H2*", "times": "1/2", "rev-vdW-DF2": [0.98, 1.68, -3.9, -0.9, 1.2], "r²SCAN+rVV10": [1.19, 1.86, -5.8, -2.5, -0.1], "optB88-vdW": [1.0, 1.76, -4.7, -1.6, 0.6], "RPBE": [0.97, 1.75, -4.6, -1.5, 0.7], "bonds_at_the_saddle": "H–H 0.95 Å", "log10_prefactor": 13.8}, {"step": "H2* → H2(g)", "times": "1/2", "rev-vdW-DF2": [0.06, 0.06, 11.5, 11.4, 11.4], "r²SCAN+rVV10": [0.06, 0.06, 11.5, 11.5, 11.4], "optB88-vdW": [0.08, 0.08, 11.3, 11.3, 11.2], "RPBE": [-0.02, 0.0, 12.3, 12.1, 12.0], "log10_prefactor": 12.0}, {"step": "Mo* → Mo(s)", "reaction_energy_eV": {"rev-vdW-DF2": -0.7, "r²SCAN+rVV10": -0.64, "optB88-vdW": -0.71, "RPBE": -0.48}}, {"step": "1/2 Mo(s) + Si* → 1/2 MoSi2(s)", "times": "2", "reaction_energy_eV": {"rev-vdW-DF2": -0.72, "r²SCAN+rVV10": -0.85, "optB88-vdW": -0.66, "RPBE": -0.72}}]}, {"dose": "Si3H8", "sum": "2/3 Si3H8(g) + N* → 8/3 H2(g) + 1/2 N2(g) + 2 Si*", "steps": [{"step": "Si3H8(g) → Si3H8*", "times": "2/3", "rev-vdW-DF2": [-0.55, 0.0, 4.9, 4.9, 4.8], "r²SCAN+rVV10": [-0.53, 0.0, 4.9, 4.9, 4.8], "optB88-vdW": [-0.64, 0.0, 4.9, 4.9, 4.8], "RPBE": [0.28, 0.28, -2.0, -1.3, -0.7]}, {"step": "Si3H8* → SiH3SiH2SiH2* + H*", "times": "2/3", "rev-vdW-DF2": [-1.16, 0.3, 9.2, 9.6, 9.9], "r²SCAN+rVV10": [-1.33, 0.32, 9.0, 9.4, 9.8], "optB88-vdW": [-1.14, 0.39, 8.3, 8.8, 9.2], "RPBE": [-1.14, 0.46, 7.5, 8.2, 8.7], "bonds_at_the_saddle": "Si–H 1.66 Å", "log10_prefactor": 12.3}, {"step": "SiH3SiH2SiH2* → SiH3SiH2* + SiH2*", "times": "2/3", "rev-vdW-DF2": [-0.5, 0.61, 6.3, 7.4, 8.2], "r²SCAN+rVV10": [-0.6, 0.63, 6.1, 7.2, 8.0], "optB88-vdW": [-0.43, 0.67, 5.6, 6.8, 7.7], "RPBE": [-0.42, 0.72, 5.1, 6.5, 7.4], "bonds_at_the_saddle": "Si–Si 2.41 Å", "log10_prefactor": 12.8}, {"step": "SiH3SiH2* → SiH2* + SiH3*", "times": "2/3", "rev-vdW-DF2": [-0.49, 0.59, 6.3, 7.4, 8.2], "r²SCAN+rVV10": [-0.58, 0.6, 6.2, 7.3, 8.1], "optB88-vdW": [-0.42, 0.65, 5.6, 6.8, 7.7], "RPBE": [-0.38, 0.7, 5.2, 6.5, 7.4], "bonds_at_the_saddle": "Si–Si 2.40 Å", "log10_prefactor": 12.6}, {"step": "SiH3* → SiH2* + H*", "times": "2/3", "rev-vdW-DF2": [-0.35, 0.28, 8.9, 9.3, 9.6], "r²SCAN+rVV10": [-0.47, 0.24, 9.2, 9.6, 9.9], "optB88-vdW": [-0.28, 0.4, 7.5, 8.2, 8.7], "RPBE": [-0.2, 0.49, 6.6, 7.4, 8.0], "bonds_at_the_saddle": "Si–H 1.99 Å", "log10_prefactor": 11.7}, {"step": "SiH2* → SiH* + H*", "times": "2", "rev-vdW-DF2": [-0.22, 0.57, 6.9, 7.9, 8.6], "r²SCAN+rVV10": [-0.29, 0.65, 6.1, 7.3, 8.1], "optB88-vdW": [-0.13, 0.63, 6.4, 7.4, 8.2], "RPBE": [-0.25, 0.64, 6.2, 7.3, 8.1], "bonds_at_the_saddle": "Si–H 2.00 Å", "log10_prefactor": 13.0}, {"step": "SiH* → Si* + H*", "times": "2", "rev-vdW-DF2": [-0.4, 0.44, 8.8, 9.6, 10.1], "r²SCAN+rVV10": [-0.34, 0.53, 7.9, 8.8, 9.5], "optB88-vdW": [-0.42, 0.46, 8.6, 9.4, 10.0], "RPBE": [-0.44, 0.44, 8.8, 9.6, 10.1], "bonds_at_the_saddle": "Si–H 1.57 Å", "log10_prefactor": 13.4}, {"step": "2 H* → H2*", "times": "8/3", "values": "as above"}, {"step": "H2* → H2(g)", "times": "8/3", "values": "as above"}, {"step": "2 N* → N2*", "times": "1/2", "rev-vdW-DF2": [1.78, 2.81, -16.4, -11.2, -7.6], "r²SCAN+rVV10": [1.93, 3.0, -18.4, -12.9, -9.0], "optB88-vdW": [1.82, 2.87, -17.1, -11.8, -8.0], "RPBE": [1.1, 2.73, -15.5, -10.5, -6.9], "bonds_at_the_saddle": "N–N 1.85 Å", "log10_prefactor": 13.5}, {"step": "N2* → N2(g)", "times": "1/2", "rev-vdW-DF2": [0.12, 0.12, 12.1, 12.2, 12.2], "r²SCAN+rVV10": [0.12, 0.12, 12.1, 12.2, 12.2], "optB88-vdW": [0.16, 0.16, 11.7, 11.9, 11.9], "RPBE": [-0.06, 0.0, 13.0, 13.1, 13.1], "log10_prefactor": 13.3}]}]}, "competing_reactions": {"fastest_steps_of_each_reactant_and_ligand": {"Mo((CH3)3CN)2(N(CH3)2)2*": [{"step": "Mo((CH3)3CN)2(N(CH3)2)2* → Mo((CH3)3CN)2(N(CH3)2)* + N(CH3)2*", "values": "as above"}, {"step": "Mo((CH3)3CN)2(N(CH3)2)2* + H* → Mo((CH3)3CN)2(N(CH3)2)* + HN(CH3)2*", "rev-vdW-DF2": [-1.14, 1.59, -2.4, 0.4, 2.4], "r²SCAN+rVV10": [-1.21, 1.73, -4.0, -0.9, 1.3], "optB88-vdW": [-0.95, 1.68, -3.4, -0.4, 1.8], "RPBE": [-1.35, 1.57, -2.3, 0.5, 2.5], "bonds_at_the_saddle": "Mo–N 3.65 Å, N–H 1.45 Å", "log10_prefactor": 14.4}, {"step": "Mo((CH3)3CN)2(N(CH3)2)2* → Mo((CH3)3CN)2(CH3NCH2)(N(CH3)2)* + H*", "rev-vdW-DF2": [0.04, 1.36, -2.2, 0.2, 1.8], "r²SCAN+rVV10": [-0.03, 1.47, -3.3, -0.8, 1.0], "optB88-vdW": [0.07, 1.39, -2.4, 0.0, 1.7], "RPBE": [-0.18, 2.11, -10.1, -6.4, -3.7], "bonds_at_the_saddle": "C–H 1.62 Å", "log10_prefactor": 12.2}, {"step": "Mo((CH3)3CN)2(N(CH3)2)2* → Mo((CH3)3CN)2(N(CH3)2)2(g)", "rev-vdW-DF2": [3.08, 3.08, -8.6, -3.1, 0.7], "r²SCAN+rVV10": [3.47, 3.47, -12.7, -6.5, -2.1], "optB88-vdW": [3.25, 3.25, -10.4, -4.6, -0.5], "RPBE": [0.06, 0.06, 13.0, 13.1, 13.1], "log10_prefactor": 24.0}], "Si3H8*": [{"step": "Si3H8* → Si3H8(g)", "rev-vdW-DF2": [0.55, 0.55, 11.2, 12.0, 12.6], "r²SCAN+rVV10": [0.53, 0.53, 11.4, 12.2, 12.7], "optB88-vdW": [0.64, 0.64, 10.1, 11.2, 11.8], "RPBE": [-0.28, 0.0, 13.0, 13.1, 13.1], "log10_prefactor": 16.8}, {"step": "Si3H8* → SiH3SiH2SiH2* + H*", "values": "as above"}, {"step": "Si3H8* → SiH3SiHSiH3* + H*", "rev-vdW-DF2": [-1.22, 0.38, 8.6, 9.2, 9.6], "r²SCAN+rVV10": [-1.37, 0.33, 9.1, 9.6, 10.0], "optB88-vdW": [-1.2, 0.46, 7.7, 8.5, 9.0], "RPBE": [-1.22, 0.43, 8.1, 8.8, 9.3], "bonds_at_the_saddle": "Si–H 1.67 Å", "log10_prefactor": 12.6}], "(CH3)3CN*": [{"step": "(CH3)3CN* → CH3C(CH2)(CH3)N* + H*", "rev-vdW-DF2": [-0.4, 1.81, -5.0, -1.9, 0.3], "r²SCAN+rVV10": [-0.52, 1.79, -4.8, -1.7, 0.5], "optB88-vdW": [-0.41, 1.91, -6.0, -2.7, -0.4], "RPBE": [-0.38, 1.85, -5.4, -2.2, 0.0], "bonds_at_the_saddle": "C–H 1.47 Å", "log10_prefactor": 14.1}], "N(CH3)2*": [{"step": "N(CH3)2* → CH3NCH2* + H*", "values": "as above"}]}, "the_precursor_alone": {"about": "One dose and purge of the precursor on the clean face at 400 °C, in rev-vdW-DF2's simulation.", "gases_given_off_less_taken_up_per_nm2": {"CH3NCH2(g)": 9.3, "CH3C(CH2)CH3(g)": 7.7, "H2(g)": 6.6, "Mo((CH3)3CN)2(N(CH3)2)2(g)": -4.7, "(CH3)3CNH2(g)": 1.7, "HN(CH3)2(g)": 0.16, "NH3(g)": 0.027}, "left_on_each_nm2": {"N*": 7.7, "H*": 0.12}, "one_of_its_routes": "3/7 MoSi2(s) + Mo((CH3)3CN)2(N(CH3)2)2(g) → 2/7 Mo5Si3(s) + (CH3)3CNH2(g) + CH3C(CH2)CH3(g) + 2 CH3NCH2(g) + 1/2 H2(g) + N*", "steps": [{"step": "Mo((CH3)3CN)2(N(CH3)2)2(g) → Mo((CH3)3CN)2(N(CH3)2)2*", "values": "as above"}, {"step": "Mo((CH3)3CN)2(N(CH3)2)2* → Mo((CH3)3CN)2(N(CH3)2)* + N(CH3)2*", "values": "as above"}, {"step": "Mo((CH3)3CN)2(N(CH3)2)* → Mo((CH3)3CN)2* + N(CH3)2*", "values": "as above"}, {"step": "Mo((CH3)3CN)2* → Mo((CH3)3CN)* + (CH3)3CN*", "values": "as above"}, {"step": "Mo((CH3)3CN)* → Mo(CH3C(CH2)(CH3)N)* + H*", "values": "as above"}, {"step": "Mo(CH3C(CH2)(CH3)N)* → Mo* + CH3C(CH2)(CH3)N*", "values": "as above"}, {"step": "CH3C(CH2)(CH3)N* → CH3C(CH2)CH3* + N*", "values": "as above"}, {"step": "CH3C(CH2)CH3* → CH3C(CH2)CH3(g)", "values": "as above"}, {"step": "N(CH3)2* → CH3NCH2* + H*", "times": "2", "values": "as above"}, {"step": "(CH3)3CN* + H* → (CH3)3CNH*", "values": "as above"}, {"step": "(CH3)3CNH* + H* → (CH3)3CNH2*", "values": "as above"}, {"step": "(CH3)3CNH2* → (CH3)3CNH2(g)", "values": "as above"}, {"step": "CH3NCH2* → CH3NCH2(g)", "times": "2", "values": "as above"}, {"step": "2 H* → H2*", "times": "1/2", "values": "as above"}, {"step": "H2* → H2(g)", "times": "1/2", "values": "as above"}, {"step": "Mo* → Mo(s)", "values": "as above"}, {"step": "5/7 MoSi2(s) → 1/7 Mo5Si3(s) + Si*", "times": "2", "reaction_energy_eV": {"rev-vdW-DF2": 0.59, "r²SCAN+rVV10": 0.69, "optB88-vdW": 0.53, "RPBE": 0.58}}, {"step": "1/2 Mo(s) + Si* → 1/2 MoSi2(s)", "times": "2", "values": "as above"}]}, "by_thermodynamics": {"about": "Each reactant's most favourable overall reaction by itself or with the film, whatever its rate, among the calculated solids and this network's gases, by rev-vdW-DF2's free energy at 300 °C.", "Mo((CH3)3CN)2(N(CH3)2)2": {"reaction": "13/6 MoSi2(s) + Mo((CH3)3CN)2(N(CH3)2)2(g) → Si3N4(s) + 19/6 MoC(s) + 4/3 SiC(s) + 15/2 CH4(g)", "electronic energy, and free energy at 200, 300 and 400 °C with each gas at 1 bar, in eV": {"rev-vdW-DF2": [-10.04, -14.23, -14.95, -15.66], "r²SCAN+rVV10": [-10.97, -15.16, -15.88, -16.59], "optB88-vdW": [-10.77, -14.96, -15.68, -16.39], "RPBE": [-8.23, -12.43, -13.14, -13.85]}, "agreement": "The functionals agree on the sign at 300 °C, where they differ by up to 2.74 eV, or 18% of its mean size."}, "Si3H8": {"reaction": "Si3H8(g) → 3 Si(s) + 4 H2(g)", "electronic energy, and free energy at 200, 300 and 400 °C with each gas at 1 bar, in eV": {"rev-vdW-DF2": [-0.87, -2.29, -2.55, -2.82], "r²SCAN+rVV10": [-0.72, -2.15, -2.41, -2.68], "optB88-vdW": [-0.78, -2.2, -2.47, -2.74], "RPBE": [-0.21, -1.63, -1.89, -2.16]}, "agreement": "The functionals agree on the sign at 300 °C, where they differ by up to 0.66 eV, or 28% of its mean size."}}, "decomposition_in_the_gas": {"method": "Single points in Gaussian bases in our DFT code, on PBE0-D3(BJ) structures, for the single steps that a search with the learned potential OrbMol-v2 found likeliest. Saddles have transition-state theory's rates, and bonds that break without one a ceiling, from rejoining at every collision. The rates are for 10 Pa of the vapour in 100 Pa of N2, and are forward ones alone, so less is lost where the products rejoin. Surfaces, chains and routes of several steps aren't counted, and can be far faster. Against 5 measured rates of silanes' and aluminium alkyls' eliminations at high pressure, the rates were off by a mean factor of 18.1 in ωB97M-V, 19.8 in PBE0-D3(BJ) and 86.0 in r²SCAN-D4. As free-energy barriers, in ωB97M-V, 8 differences between them of over 0.2 eV (0.68 on average) were 29% off, and 100% had the right sign. So ωB97M-V missed our pass mark (tenfold, with differences under 50% off and 85% right in sign). No transition metal's rate was checked, nor the slowing at low pressure. These rates aren't in the simulation.", "Mo((CH3)3CN)2(N(CH3)2)2": {"fastest_at_400_°C": "Mo((CH3)3CN)2(N(CH3)2)2 → Mo(CH3C(CH3)N)((CH3)3CN)(N(CH3)2)2 + CH3", "log10 of a ceiling on the calculated channels' forward rate per second at 200, 300 and 400 °C": {"ωB97M-V": [-6.4, -2.9, 0.1], "PBE0-D3(BJ)": [-5.2, -2.0, 0.5], "r²SCAN-D4": [-5.2, -1.6, 1.5], "ωB97M(2)": [-6.3, -3.0, -0.6]}}, "Si3H8": {"fastest_at_400_°C": "Si3H8 → SiH3SiH + SiH4", "log10 of a ceiling on the calculated channels' forward rate per second at 200, 300 and 400 °C": {"ωB97M-V": [-6.4, -2.3, 0.6], "PBE0-D3(BJ)": [-8.8, -4.2, -1.2], "r²SCAN-D4": [-8.9, -4.2, -1.1], "ωB97M(2)": [-6.9, -2.7, 0.2], "CCSD(T)": [-7.0, -2.7, 0.2]}}}}, "simulated_growth": {"about": "Simulated every 25 °C. Growth is the metal's atoms a nm² in the last cycle, and counts from 0.15. It's unlimited, as in chemical vapour deposition, if it's over 30 or if a dose of the precursor by itself still deposits over a quarter as much after 200 to 1,900 s of it, on the shared steps, which lack any traps or routes that this cycle's add. That deposit may then still be changing, by tenfold or more. What one reactant deposits otherwise is named at about that share, and etching is a net loss of the metal. Such rates assume an endless supply of gas. Self-limited growth needn't be saturated, since the cycle may clear the residues that stop a reactant by itself. A window is where growth is self-limited, the metal's share of the deposit is within 9 at.% of the film's, the precursor doesn't go on depositing with its residues, and no foreign solid is named. One is named only if it's favoured at the end of every dose (in unlimited growth, of the precursor's), among the elements and the incomplete set of compounds, nearly all binary, that were calculated. The face also has to hold over one atom a nm² of each of its foreign elements, even if only in whole ligands, so a solid may be favoured within a window too. Of several, the one that gains most for each of its atoms is named, though another may be more stable. All four functionals put every checked deposition from a halide, a carbonyl or RuO4 too far uphill, by about half of its enthalpy's mean size, so a lack of growth, or etching, may be false even where they agree.", "doubt": "Any metal from the precursor by itself grows at this compound face's rates, though it would soon cover the face, so such growth may be false. The precursor's carbon has no sink in the model's main runs, so any that stays shuts the face, and limits the growth by assumption. A lack of deposition by the precursor alone, or a window's upper end, is therefore no sign that it's stable. In the other limit, if its carbon can also become graphite with no barrier, which may be too easy, the precursor alone first goes on depositing at 500 °C in rev-vdW-DF2. Only bare C atoms and chains become graphite, so any other fragments can jam the face, and delay that by over 100 K. Near or below the simulated amounts of N* and Si*, DFT's layers rebuild the face or react, so their saturation is unsure, and a real face may go on reacting.", "rev-vdW-DF2": {"outcomes": {"50 to 475 °C": "no growth of MoSi2, with solid Si3N4 favoured", "500 to 650 °C": "unlimited growth, with solid Si3N4 favoured; the precursor by itself deposits more if its residues can form MoN"}, "°C": [100, 150, 200, 250, 300, 350, 400], "Mo in a cycle": [0, 0, 0.006, 0.016, 0, 0, 0.0058], "Si in a cycle": [0, 0.0057, 0.012, 0.032, 0, 0, 0.011], "Mo from the precursor alone, with no sink for its carbon": [0, 0, 0.011, 0.011, 0.011, 0, 0], "Mo from the precursor alone, if its residues can form solids, and its carbon graphite, with no barrier": [0, 0, 0.028, 0.023, 0.015, 0.0059, 0], "still_changing_in_the_last_cycle": "175 and 225 to 275 °C", "earlier_cycles_that_did_grow_where_the_last_doesn't,_if_ten_or_more": {"275 °C": 12, "300 °C": 11}, "C left in broken ligands by its first dose": [0, 0, 0, 0.0056, 0], "at_400_°C_where_the_cycles_give_no_growth": {"left_on_each_nm2": {"Si*": 15, "N*": 10}, "most_limiting_step": "2 N* → N2*, in the dose and purge of Si3H8. Its barrier on the bare face is 2.81 eV. Made ten times faster both ways, it raises the growth a few cycles later from 0.0058 to 0.032, the most of 23 tried that pile up no residue. Over the last 20 of 200 more cycles the mean growth is 0.037 with that haste, and 0.0058 without."}}, "r²SCAN+rVV10": {"outcomes": {"50 to 225 °C": "no growth of MoSi2, with solid Si3N4 favoured", "250 to 300 °C": "no growth of MoSi2, with solid Si3N4 favoured; the precursor by itself deposits more if its residues can form MoN", "325 to 525 °C": "no growth of MoSi2, with solid Si3N4 favoured", "550 to 650 °C": "unlimited growth, with solid Si3N4 favoured; the precursor by itself deposits more if its residues can form MoN"}, "°C": [100, 150, 200, 250, 300, 350, 400], "Mo in a cycle": [0, 0, 0.018, 0.0071, 0, 0, 0], "Si in a cycle": [0, 0, 0.035, 0.014, 0, 0, 0], "Mo from the precursor alone, with no sink for its carbon": [0, 0, 0.021, 0.025, 0.0056, 0, 0], "the same if its residues can form solids": [0, 0, 0.025, 0.18, 0.85, 0, 0], "Mo from the precursor alone, if its residues can form solids, and its carbon graphite, with no barrier": [0, 0, 0.025, 0.18, 0.85, 0, 0], "still_changing_in_the_last_cycle": "225 to 275 °C", "earlier_cycles_that_did_grow_where_the_last_doesn't,_if_ten_or_more": {"250 °C": 19, "275 °C": 15, "300 °C": 12, "325 °C": 10}, "C left in broken ligands by its first dose": [0.03, 0.4, 0.033, 0, 0, 0, 0], "at_400_°C_where_the_cycles_give_no_growth": {"left_on_each_nm2": {"Si*": 17, "N*": 11, "H*": 0.065}, "most_limiting_step": "None was found within a few cycles, but making 2 N* → N2* ten times faster both ways helps later. Over the last 20 of 200 more cycles the mean growth is 0.0035 with that haste, and 0.00059 without. No other step was followed so long."}}, "optB88-vdW": {"outcomes": {"50 to 500 °C": "no growth of MoSi2, with solid Si3N4 favoured", "525 to 650 °C": "unlimited growth, with solid Si3N4 favoured; the precursor by itself deposits more if its residues can form MoN"}, "°C": [100, 150, 200, 250, 300, 350, 400], "Mo in a cycle": [0, 0, 0, 0.025, 0.0091, 0, 0], "Si in a cycle": [0, 0, 0.0093, 0.049, 0.018, 0, 0], "Mo from the precursor alone, with no sink for its carbon": [0, 0, 0.023, 0.0055, 0.011, 0.021, 0], "Mo from the precursor alone, if its residues can form solids, and its carbon graphite, with no barrier": [0, 0, 0.027, 0.012, 0.025, 0.006, 0], "still_changing_in_the_last_cycle": "200 and 250 to 325 °C", "earlier_cycles_that_did_grow_where_the_last_doesn't,_if_ten_or_more": {"300 °C": 11, "325 °C": 11}, "C left in broken ligands by its first dose": [0, 0, 0, 0, 0.011], "at_400_°C_where_the_cycles_give_no_growth": {"left_on_each_nm2": {"Si*": 15, "N*": 11, "H*": 0.058}, "most_limiting_step": "2 N* → N2*, in the dose and purge of Si3H8. Its barrier on the bare face is 2.87 eV. Made ten times faster both ways, it raises the growth a few cycles later from 0.0019 to 0.0051, the most of 23 tried that pile up no residue. Over the last 20 of 200 more cycles the mean growth is 0.011 with that haste, and 0.0017 without."}}, "RPBE": {"outcomes": {"50 to 650 °C": "no growth of MoSi2"}, "°C": [100, 150, 200, 250, 300, 350, 400], "Mo in a cycle": [0, 0, 0, 0, 0, 0, 0], "Si in a cycle": [0, 0, 0, 0, 0, 0, 0], "Mo from the precursor alone, with no sink for its carbon": [0, 0, 0, 0, 0, 0, 0], "Mo from the precursor alone, if its residues can form solids, and its carbon graphite, with no barrier": [0, 0, 0, 0, 0, 0, 0], "C left in broken ligands by its first dose": [0, 0, 0, 0, 0, 0, 0], "at_400_°C_where_the_cycles_give_no_growth": {"left_on_each_nm2": {"Si*": 1.2}, "most_limiting_step": "Mo((CH3)3CN)2(N(CH3)2)2* → Mo((CH3)3CN)2(N(CH3)2)* + N(CH3)2*, in the dose and purge of Mo((CH3)3CN)2(N(CH3)2)2. Its barrier on the bare face is 0.23 eV. Made ten times faster both ways, it raises the growth a few cycles later from 8.6e-08 to 7.7e-07, the most of 27 tried that pile up no residue. Over the last 20 of 200 more cycles the mean growth is 7.7e-07 with that haste, and 8.6e-08 without."}}, "rev-vdW-DF2, if every adsorbate crowds every other": {"50 to 275 °C": "no growth of MoSi2, with solid Si3N4 favoured", "300 to 375 °C": "no growth of MoSi2, with solid Si3N4 favoured; the precursor by itself deposits more if its residues can form MoN", "400 to 450 °C": "no growth of MoSi2, with solid Si3N4 favoured", "475 °C": "unlimited growth, off the film's composition, with solid Si3N4 favoured", "500 to 525 °C": "unlimited growth, off the film's composition, with solid Si3N4 favoured; the precursor by itself deposits more if its residues can form MoN", "550 to 650 °C": "unlimited growth, with solid Si3N4 favoured; the precursor by itself deposits more if its residues can form MoN"}}, "one_simulated_cycle": {"about": "Cycle 100 of rev-vdW-DF2's simulation at 400 °C, on each nm². Only the largest amounts are given.", "doses": [{"dose": "Mo((CH3)3CN)2(N(CH3)2)2", "gases_given_off_less_taken_up": {"CH3NCH2(g)": 0.011, "CH3C(CH2)CH3(g)": 0.011, "H2(g)": 0.011, "Mo((CH3)3CN)2(N(CH3)2)2(g)": -0.0058}, "left_after_its_purge": {"Si*": 15, "N*": 10}, "change_in_solids": {}}, {"dose": "Si3H8", "gases_given_off_less_taken_up": {"H2(g)": 0.026, "Si3H8(g)": -0.0065}, "left_after_its_purge": {"Si*": 15, "N*": 10}, "change_in_solids": {}}], "atoms_still_piling_up_in_each_cycle": {"Si": 0.0079}}, "simulated_window_up_to_400_°C": {"rev-vdW-DF2": "none", "r²SCAN+rVV10": "none", "optB88-vdW": "none", "RPBE": "none", "agreement": "No functional has one.", "rev-vdW-DF2, if every adsorbate crowds every other": "none"}}